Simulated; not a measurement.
{"formula": "RuIrCuSi", "space_group": "F-43m", "property": "orbital make-up of the electronic states", "method": {"name": "r²SCAN, with Löwdin's projections of the states", "program": "our DFT code", "known_error": "In our tests on 61 crystals, our DFT code and VASP agreed within 0.05 eV on a centre and 1 point on a share nine times in ten, but another choice of orbitals often changes a share by 10 to 60% of itself, and typically moves a centre by 0.1 eV, or by 0.3 for an early metal's d and 0.7 for a metal's p."}, "notes": ["Our DFT code projects the states on free atoms' orbitals, made orthogonal by Löwdin's method, and our own script averages over energy, so counts and shares are approximate.", "A shell's centre is the mean energy of the middle 80% of its filled states, over all its element's atoms, and its marks are the means around their 10% and 90% points. Its count includes its share of the bonds, so a formally empty shell has one too.", "Energies are from the Fermi level, and states are counted down to −12 eV, or −17 for Si 3p. A shell may have gaps between its marks, so its centre is a mean and needn't be a level. Weight in a distant band can pull a mark far out, and the centre too.", "Densities of states are of both spins, and are converged to about 5%, except beside narrow peaks and in dips. Those at the Fermi level are averaged over about 0.1 eV, so beside a steep edge they take in its tail.", "The rest of the states lies in shells that aren't named, such as most elements' outer s, or in no orbital, as between the atoms. Most metals' empty p shells aren't projected on, so their neighbours' counts and shares take in part of that weight.", "These states are calculated without spin–orbit coupling, which would split Ir 5d."], "structure": {"cell": {"a": 5.856}, "sites": [["Ru", "4a", 0, 0, 0], ["Ir", "4b", 0.5, 0.5, 0.5], ["Cu", "4c", 0.25, 0.25, 0.25], ["Si", "4d", 0.75, 0.75, 0.75]], "relaxed_in": "r²SCAN", "starting_structure": "a calculated one from the Alexandria database"}, "values": {"filled_shells": {"Ru 4d": {"electrons_per_atom": 7.6, "centre_eV": -2.62, "lower_mark_eV": -5.9, "upper_mark_eV": -0.4}, "Ir 5d": {"electrons_per_atom": 8.2, "centre_eV": -3.4, "lower_mark_eV": -6.1, "upper_mark_eV": -0.8}, "Cu 3d": {"electrons_per_atom": 9.6, "centre_eV": -3.06, "lower_mark_eV": -4.9, "upper_mark_eV": -1.3}, "Si 3p": {"electrons_per_atom": 2.8, "centre_eV": -5.0, "lower_mark_eV": -7.3, "upper_mark_eV": -1.8}}, "states_at_the_fermi_level_per_eV_per_atom": 1.06, "mean_states_per_eV_per_atom_in_ranges_from_the_fermi_level": {"−1.5 to 0 eV": 0.93, "−0.3 to 0 eV": 1.04, "0 to 0.3 eV": 0.61, "0 to 1.5 eV": 0.29}, "shares_at_the_fermi_level_percent": {"Ru 4d": 47, "Ir 5d": 27, "Cu 3d": 18, "Si 3p": 3, "the rest": 5}, "states_at_the_fermi_level_per_eV_per_atom_of_its_element": {"Ru 4d": 1.97, "Ir 5d": 1.15, "Cu 3d": 0.77, "Si 3p": 0.12}}, "ground_state": {"method": "r²SCAN", "program": "our DFT code", "energy_above_hull_meV_per_atom": 84, "magnetic_order": "none"}, "notes_on_the_results": {"notes": ["Within 1.5 eV of the Fermi level the density of states, per eV and atom and averaged over about 0.1 eV, is highest (1.15) at −1.40 eV. It stays above half of that from −2.88 to −1.23 eV, which reaches beyond those 1.5 eV. Within 1.5 eV of the Fermi level it is lowest (0.17) at +1.35 eV."]}, "run_times": {"this_property": ["Our DFT code, r²SCAN single point with density of states (4 atoms, 11×11×11 k-mesh, 19×19×19 k-mesh for the density of states): 42 s on 4 vCPUs (Intel Xeon)."]}}